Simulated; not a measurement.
{"formula": "C8H7BrO3", "space_group": "C2/c", "property": "refractive index and optical absorption", "method": {"name": "r²SCAN+rVV10 by independent particles, moved to HSE06's gap, without excitons, local fields, phonons or spin–orbit coupling", "program": "dft", "known_error": "In our tests on three crystals of molecules or rare-gas atoms the refractive index was 6 to 9% too high, partly because their relaxed cells are denser than the measured ones."}, "notes": ["Local fields, which are strong in a molecule or a molecular ion, would lower the index most along its bonds, and can halve the birefringence, though they hardly changed a carbonate's.", "The onsets rest on HSE06's gap, which is too narrow in such crystals, and leave out excitons, which lower a real edge and so take back much of that error, or reverse it. In our two tests, that gap lay 0.3 and 0.4 eV above the measured edge of absorption.", "Coordinates of k are in the reciprocal axes of the conventional cell.", "The remaining notes are on the crystal's structure and ground state.", "In a crystal of molecules, the gap in r²SCAN+rVV10 was typically 35 to 45% narrower than by G₀W₀ in our tests."], "caution": "Some of these results are doubtful; see the notes after them.", "values": {"refractive_index_at_long_wavelengths": 1.78, "electronic_permittivity": 3.18, "refractive_index_at_589_nm": 1.84, "refractive_index_at_589_nm_by_polarisation": {"along b": 1.65, "nearly perpendicular to the bc plane": 1.87, "at 6° from c": 1.98}, "birefringence_at_long_wavelengths": 0.302, "birefringence_at_589_nm": 0.335, "abbe_number": 18, "onset_of_direct_absorption_at_1_per_μm_eV": 3.71, "onset_above_band_gap_eV": 0.02, "onset_of_direct_absorption_at_10_per_μm_eV": 3.81, "direct_absorption_at_589_nm_per_μm": 0, "efficiency_of_an_ideal_solar_cell_0.5_μm_thick_by_direct_absorption_percent": 0.5}, "structure": {"cell": {"a": 28.527, "b": 3.834, "c": 16.662, "beta": 119.65}, "sites": [["C", "8f", 0.0157, 0.1745, 0.3909], ["C", "8f", 0.0718, 0.4017, 0.1667], ["C", "8f", 0.1168, 0.3129, 0.822], ["C", "8f", 0.1174, 0.4154, 0.7417], ["C", "8f", 0.1608, 0.1438, 0.8913], ["C", "8f", 0.1633, 0.344, 0.733], ["C", "8f", 0.2064, 0.0764, 0.8833], ["C", "8f", 0.2076, 0.1755, 0.8047], ["H", "8f", 0.0042, 0.0543, 0.9159], ["H", "8f", 0.037, 0.3558, 0.4482], ["H", "8f", 0.0405, 0.104, 0.3608], ["H", "8f", 0.0817, 0.3699, 0.8285], ["H", "8f", 0.132, 0.4442, 0.1158], ["H", "8f", 0.2411, 0.0549, 0.4383], ["H", "8f", 0.243, 0.1252, 0.7984], ["O", "8f", 0.0312, 0.3418, 0.1827], ["O", "8f", 0.0705, 0.3102, 0.0948], ["O", "8f", 0.1662, 0.4364, 0.6582], ["Br", "8f", 0.1599, 0.0103, 0.4987]], "relaxed_in": "r²SCAN+rVV10", "starting_structure": "a measured one from the Crystallography Open Database"}, "ground_state": {"method": "r²SCAN+rVV10", "program": "dft", "energy_above_hull_meV_per_atom": 242, "magnetic_order": "none"}, "notes_on_the_results": {"notes": ["Every transition is moved up by 0.78 eV, which makes the least direct gap 3.70 eV, as in HSE06. That is also its band gap, to within 0.02 eV.", "The transition across r²SCAN+rVV10's least direct gap, at the zone-boundary point k = (1, 0, 0), is weak: its Kane energy 2|p|²/m is 0.01 eV, as a mean over polarisations. The first transition at that point whose mean Kane energy is 1 eV or more lies 1.30 eV higher.", "Some polarisation reaches 1 per μm at 3.70 eV, but from 4.37 to 4.88 eV none does, and only at 5.00 eV do they all. The first polarisation lies at 8° from a and the last along a, 8° apart. In between, the strongest absorption falls back to 0.00 per μm, at 4.47 eV.", "Up to 11 eV, the mean ε₂, smoothed by 0.1 eV, has 6 peaks, of which the lowest in energy and the most prominent are 2.0 at 4.0 eV, 5.3 at 5.4 eV, 3.8 at 6.6 eV and 2.6 at 9.1 eV.", "A weaker band lies below the main absorption, and the onset at 1 per μm may be either's.", "The remaining notes are on the crystal's structure and ground state.", "Its volume ends 7% smaller than in the measured structure from which it began. The calculation leaves out thermal and zero-point expansion."]}, "run_times": {"this_property": ["HSE06 single point with band energies (76 atoms, 12 k-points, bands at 5 k-points): 39 s on 32 vCPUs (Intel Xeon).", "r²SCAN+rVV10 single point with independent-particle optics (76 atoms, 40 k-points, 20-point k-mesh for the optics, 316 bands, k·p interpolation between the k-points): 2.4 min on 16 vCPUs (Intel Xeon).", "r²SCAN+rVV10 single point with independent-particle optics (76 atoms, 40 k-points, 1 k-point for the optics, 108 empty bands): 80 s on 16 vCPUs (Intel Xeon).", "Together these used 80 vCPU-minutes."]}}